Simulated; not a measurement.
{"formula": "CrNi3Pt4", "space_group": "I4/mmm", "property": "magnetic ground state among collinear orders", "method": {"name": "r²SCAN", "program": "dft", "known_error": "On metals of V to Ni other than oxides and halides in our tests, it told rightly whether a magnet has a net moment or is an antiferromagnet in 82 of 96, made strong magnets' net moments 14% too large on average, and gave moments to 13 of 22 that have no magnetic order. Its competing phases and elements may have used any of our builds. Put on one zero, their energies agreed within 0.13 meV per atom in nine of ten, but about one magnetic run in fifty ended in another state."}, "notes": ["The moments are spins alone, and a site's is that within a sphere whose radius is about 0.4 of its atom's shortest bond.", "A label such as Ni1 counts that element's sites, in the structure's order.", "The values with spin–orbit coupling rest on a further run, with no atom moved and the spins started along c. All the others leave it out.", "Moments that are too large can reverse the polarisation's sign, as they do in iron.", "r²SCAN puts the magnetic metals Cr, Fe and Co too low in energy beside many of their compounds, so one that has been made can seem unstable, most of all where that element is among its competing phases.", "In our tests r²SCAN made most magnetic metals' net moments too large, a few by over half. A weak moment can be several times too large, and even a large one may not be real."], "caution": "Some of these results are doubtful; see the notes after them.", "values": {"magnetic_order": "ferrimagnetic", "kind_of_order_is_decided_in_this_method": false, "net_moment_μB_per_formula_unit": 0.21, "magnetisation_T": 0.023, "site_moments_μB": {"Cr": -3.02, "Ni1": 0.71, "Ni2": 0.94, "Pt": 0.26}, "spin_polarisation_at_fermi_level_percent": -54, "with_spin_orbit": {"sizes_of_spin_moments_μB": {"Cr": 2.99, "Ni": {"from": 0.59, "to": 0.9}, "Pt": 0.24}, "net_spin_moment_μB_per_formula_unit": 0.03}, "without_it_on_the_same_k_points": {"sizes_of_spin_moments_μB": {"Cr": 3.01, "Ni": {"from": 0.71, "to": 0.95}, "Pt": 0.26}, "net_spin_moment_μB_per_formula_unit": 0.23}, "list_of_orders": [{"order": "parallel spins", "energy_meV_per_magnetic_atom": 0}, {"order": "parallel spins on Cr with Ni1 and Ni2 opposed", "energy_meV_per_magnetic_atom": 6.3}, {"order": "spins opposed in all of the Cr–Cr pairs at 3.82 Å and half at 7.81 Å", "energy_meV_per_magnetic_atom": 6.4}, {"order": "spins opposed in none of the Cr–Cr pairs at 3.82 Å and half at 7.81 Å", "energy_meV_per_magnetic_atom": 21}]}, "structure": {"cell": {"a": 3.852, "c": 14.454}, "sites": [["Cr", "2a", 0, 0, 0], ["Ni", "2b", 0, 0, 0.5], ["Ni", "4e", 0, 0, 0.2506], ["Pt", "8g", 0, 0.5, 0.1274]], "relaxed_in": "r²SCAN", "starting_structure": "a calculated one from the Alexandria database"}, "ground_state": {"method": "r²SCAN", "program": "dft", "energy_above_hull_meV_per_atom": 21}, "notes_on_the_results": {"notes": ["By their coarse meshes of k-points, the list's energies can be several meV off.", "The polarisation is averaged over about 0.1 eV, and is negative since it favours the minority spin.", "The magnetic order is undecided, since the lowest states are too close to rank with confidence. One of them has a net moment of 6.5 μB per formula unit, and the values are for another. Spins are opposed in all of the Cr–Ni1 pairs at 2.72 Å and in none of the Ni2–Ni2 pairs at 2.72 Å.", "This is the lowest state found from seven collinear starts. The list's distances and energies, per Cr or Ni atom, are from rougher runs with fewer k-points, on the structure relaxed from parallel spins. With the two compared states relaxed and with the full k-points, the best other state whose large spins aren't parallel lies 5.4 meV per Cr or Ni atom higher. The list leaves out further states, from +23 up."]}}